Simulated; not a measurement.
{"formula": "C24H32N10NiO10", "space_group": "P-1", "property": "refractive index and optical absorption", "method": {"name": "r²SCAN+rVV10 by independent particles, moved to HSE06's gap, without excitons, local fields, phonons or spin–orbit coupling", "program": "dft", "known_error": "We have no test on magnets, and in our tests on 54 other crystals with direct gaps over 1.2 eV, it missed the refractive index measured below the gap by 3% on average."}, "notes": ["In a magnet one shift for all transitions is crude, and those within an ion's own shell, which colour many such crystals, are missing.", "The onsets share the error of HSE06's gap. In our tests on 44 magnetic insulators of 3d metals, HSE06 missed the measured gap, mostly an edge of absorption, by 0.7 eV on average, and was usually too wide.", "Coordinates of k are in the reciprocal axes of the conventional cell.", "The remaining notes are on the crystal's structure and ground state.", "Without a U, the gap in r²SCAN+rVV10 of a compound with moments on an open d shell can be several times too narrow.", "r²SCAN+rVV10 can choose the wrong magnetic order, or give one to a crystal that really has none."], "caution": "The crystal's structure or ground state is in some doubt; see the notes after the results.", "structure": {"cell": {"a": 8.615, "b": 9.222, "c": 9.736, "alpha": 104.45, "beta": 101.37, "gamma": 107.07}, "sites": [["Ni", "1a", 0, 0, 0], ["C", "2i", 0.0662, 0.5176, 0.3505], ["C", "2i", 0.1174, 0.581, 0.7319], ["C", "2i", 0.1402, 0.6761, 0.3575], ["C", "2i", 0.1658, 0.4518, 0.4265], ["C", "2i", 0.1924, 0.3827, 0.0586], ["C", "2i", 0.2828, 0.8415, 0.099], ["C", "2i", 0.3103, 0.7597, 0.4357], ["C", "2i", 0.3334, 0.5449, 0.5035], ["C", "2i", 0.3336, 0.2344, 0.105], ["C", "2i", 0.3578, 0.0905, 0.1156], ["C", "2i", 0.3613, 0.4774, 0.1054], ["C", "2i", 0.4563, 0.9081, 0.158], ["O", "2i", 0.028, 0.9568, 0.7843], ["O", "2i", 0.1694, 0.7269, 0.7416], ["O", "2i", 0.2077, 0.5111, 0.7848], ["O", "2i", 0.2364, 0.2114, 0.7162], ["O", "2i", 0.2514, 0.1104, 0.4279], ["N", "2i", 0.1758, 0.2311, 0.059], ["N", "2i", 0.2218, 0.9561, 0.0728], ["N", "2i", 0.4071, 0.6958, 0.5071], ["N", "2i", 0.4491, 0.3812, 0.1343], ["N", "2i", 0.5013, 0.0662, 0.1672], ["H", "2i", 0.0822, 0.0752, 0.2933], ["H", "2i", 0.0688, 0.8667, 0.7631], ["H", "2i", 0.0681, 0.7348, 0.3028], ["H", "2i", 0.0839, 0.4147, 0.0242], ["H", "2i", 0.1132, 0.3311, 0.4292], ["H", "2i", 0.1611, 0.1312, 0.7464], ["H", "2i", 0.2008, 0.719, 0.0737], ["H", "2i", 0.2395, 0.1415, 0.5282], ["H", "2i", 0.2091, 0.3084, 0.743], ["H", "2i", 0.3704, 0.8829, 0.441], ["H", "2i", 0.3669, 0.1809, 0.4372], ["H", "2i", 0.3757, 0.8492, 0.7968], ["H", "2i", 0.4116, 0.4967, 0.5662], ["H", "2i", 0.4266, 0.6013, 0.1194], ["H", "2i", 0.4187, 0.5859, 0.835], ["H", "2i", 0.4499, 0.1409, 0.8055]], "relaxed_in": "r²SCAN+rVV10", "starting_structure": "a measured one from the Crystallography Open Database"}, "values": {"refractive_index_at_long_wavelengths": 1.76, "electronic_permittivity": 3.09, "refractive_index_at_589_nm": 1.81, "refractive_index_at_589_nm_by_polarisation": {"at 22° from c": 1.51, "at 35° from a": 1.86, "at 9° from b": 2.01}, "birefringence_at_long_wavelengths": 0.429, "birefringence_at_589_nm": 0.5, "abbe_number": 19, "onset_of_direct_absorption_at_1_per_μm_eV": 3.48, "onset_above_band_gap_eV": 0.03, "onset_of_direct_absorption_at_10_per_μm_eV": 4.27, "direct_absorption_at_589_nm_per_μm": 0, "efficiency_of_an_ideal_solar_cell_0.5_μm_thick_by_direct_absorption_percent": 1.1}, "ground_state": {"method": "r²SCAN+rVV10", "program": "dft", "energy_above_hull_meV_per_atom": 153, "magnetic_order": "ferromagnetic", "kind_of_order_is_decided_in_this_method": false}, "notes_on_the_results": {"notes": ["Every transition is moved up by 0.87 eV, which makes the least direct gap 3.48 eV, as in HSE06. The band gap in HSE06 is 3.44 eV, and without phonons nothing is absorbed between the two.", "The transition across r²SCAN+rVV10's least direct gap, at a point near k = (0, 0.19, 0.2), is weak: its Kane energy 2|p|²/m is 0.18 eV, as a mean over polarisations. The first transition at that point whose mean Kane energy is 1 eV or more lies 0.87 eV higher.", "Some polarisation reaches 1 per μm at 3.48 eV, and at 3.64 eV all of them do, a spread of 0.16 eV. The first polarisation lies at 27° from b and the last at 40° from c, 88° apart.", "Up to 10 eV, the mean ε₂, smoothed by 0.1 eV, has 6 peaks, of which the lowest in energy and the most prominent are 0.45 at 3.6 eV, 3.6 at 4.5 eV, 3.2 at 6.3 eV and 1.6 at 8.6 eV.", "The remaining notes are on the crystal's structure and ground state.", "Its volume ends 7% smaller than in the measured structure from which it began. The calculation leaves out thermal and zero-point expansion.", "The magnetic order is undecided, since the lowest states are too close to rank with confidence. The spins lie 8.6 Å or more apart and hardly couple, so they would be paramagnetic at all but the lowest temperatures."]}, "run_times": {"this_property": ["HSE06 single point with band energies (77 atoms, 18 k-points, bands at 8 k-points, spin-polarised): 92 s on 32 vCPUs (Intel Xeon).", "r²SCAN+rVV10 single point with independent-particle optics (77 atoms, 64 k-points, 308 bands, k·p interpolation between the k-points, spin-polarised): 3.4 min on 16 vCPUs (AMD EPYC).", "r²SCAN+rVV10 single point with independent-particle optics (77 atoms, 64 k-points, 1 k-point for the optics, 110 empty bands, spin-polarised): 3.0 min on 16 vCPUs (AMD EPYC).", "Together these used 2.5 vCPU-hours."]}}